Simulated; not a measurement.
{"formula": "FePd3", "space_group": "I4/mmm", "property": "relaxed structure and formation energy", "method": {"name": "r²SCAN", "program": "dft", "known_error": "On magnetic metals in our tests, it missed measured formation enthalpies by 0.08 eV per atom and volumes by 2% on average. Its competing phases and elements may have used any of our builds. Put on one zero, their energies agreed within 0.13 meV per atom in nine of ten, but about one magnetic run in fifty ended in another state."}, "notes": ["A learned potential took the relaxation's first steps, and DFT finished it. No distortion of lower symmetry was looked for, except any that an order of spins or orbitals brings, so the crystal may be unstable against one.", "The hull is built from a list of measured and predicted phases of these elements, in the same method. Most of those were relaxed by a learned potential and then loosely by DFT, which in a few left the potential's cell as it was.", "In our tests the cohesive energies of 22 transition metals missed by 0.4 eV per atom on average, and a compound carries its elements' errors in proportion.", "The states at the Fermi level are averaged over about 0.1 eV.", "A label such as Pd1 counts that element's sites, in the structure's order.", "The formation energy is relative to ferromagnetic bcc Fe and fcc Pd (ferromagnetic in r²SCAN, unlike the real metal; the moments lower that metal by about 10 meV per Pd atom).", "r²SCAN puts the magnetic metals Cr, Fe and Co too low in energy beside many of their compounds, so one that has been made can seem unstable, most of all where that element is among its competing phases. In our tests, the formation energies of CoSb, Co₂P, Zr₂Co, HfCo₂, FeGe, FeSi and Cr₃Si lay about 0.1 to 0.2 eV per atom above measured ones, but those of Pt's alloys with Cr or Fe (CrPt₃, FePt, FePt₃ and Fe₃Pt) lay about as far below.", "r²SCAN can give a metal moments that are too large, or that the real one lacks, and can choose the wrong order."], "structure": {"cell": {"a": 3.873, "c": 15.351}, "sites": [["Fe", "4e", 0, 0, 0.1267], ["Pd", "4c", 0, 0.5, 0], ["Pd", "4d", 0, 0.5, 0.25], ["Pd", "4e", 0, 0, 0.3755]], "relaxed_in": "r²SCAN", "before_relaxation": {"source": "a calculated one from the Alexandria database", "space_group": "I4/mmm", "cell": {"a": 3.895, "c": 15.551}, "sites": [["Fe", "4e", 0, 0, 0.1268], ["Pd", "4c", 0, 0.5, 0], ["Pd", "4d", 0, 0.5, 0.25], ["Pd", "4e", 0, 0, 0.3757]]}}, "values": {"formation_energy_eV_per_atom": -0.158, "energy_above_hull_meV_per_atom": 0, "cohesive_energy_eV_per_atom": 4.4, "band_gap_eV": 0.0, "states_at_fermi_level_per_eV_per_atom": 0.54, "unenhanced_sommerfeld_coefficient_mJ_per_K2_per_mol_of_atoms": 1.26, "density_g_per_cm3": 10.82, "volume_Å3_per_atom": 14.39, "magnetic_order": "ferromagnetic", "kind_of_order_is_decided_in_this_method": true, "net_moment_μB_per_formula_unit": 4.39, "dimensions_of_bonding": 3, "is_polar": false, "nearest_neighbours_Å": {"Fe–Pd": 2.71, "Pd–Pd": 2.72}, "neighbours": {"Fe": "12 Pd (4 at 2.71 and 8 at 2.74 Å) [cuboctahedron]", "Pd1": "8 Pd (4 at 2.72 and 4 at 2.74 Å) and 4 Fe at 2.74 Å [cuboctahedron]", "Pd2": "4 Fe at 2.71 Å and 8 Pd (4 at 2.73 and 4 at 2.74 Å) [cuboctahedron]", "Pd3": "8 Pd (4 at 2.72 and 4 at 2.73 Å) and 4 Fe at 2.74 Å [cuboctahedron]"}, "shortest_distances_of_other_pairs_Å": {"Fe–Fe": 3.87}, "lowest_mixture_of_other_formulas": [{"formula": "Fe2Pd7", "space_group": "Fmmm", "share_of_atoms": 0.75, "formation_energy_eV_per_atom": -0.157, "structure_is_by_analogy": true}, {"formula": "FePd2", "space_group": "I4/mmm", "share_of_atoms": 0.25, "formation_energy_eV_per_atom": -0.161, "structure_is_from": "Alexandria"}], "energy_above_that_mixture_meV_per_atom": 0}, "measured": ["Measured on FePd3 (Pm-3m): Sommerfeld coefficient 8.17 mJ/(K²·mol of atoms) (atomically ordered alloy).", "Measured on FePd3 (Pm-3m): band gap 0 eV (a metal, no gap).", "Measured on FePd3 (Pm-3m): formation enthalpy -63.99 kJ/mol (high-temperature direct synthesis calorimetry).", "Measured on FePd3 (Cu3Au type, Pm-3m): saturation moment per atom 1 μB (approximate value).", "Measured on FePd3 (Pm-3m): saturation moment per atom 1.147 μB (experimental moment per unit cell).", "Measured on FePd3 (Pm-3m): saturation moment per atom 1.09 μB (experimental moment per formula unit)."], "notes_on_the_results": {"notes": ["Another structure of this formula, one from the Materials Project in space group Pm-3m, lies 1 meV per atom above the crystal, which counts as a tie, and has nearly the same volume.", "The relaxed crystal is itself among the listed phases, one built by analogy with a form of MnPd₃."]}, "run_times": {"relaxation_and_ground_state": ["The learned potential PET-OMat, first guess at the structure, which DFT may not use (8 atoms): 9 s on 4 vCPUs (AMD EPYC).", "r²SCAN single point, 11 runs: from 7 s (8 atoms, 72 k-points, spin-polarised) to 40 s (16 atoms, 196 k-points, spin-polarised, light settings) on 4 vCPUs (Intel Xeon), summing to 3.7 min.", "r²SCAN single point, 7 runs (spin-polarised): from 16 s (16 atoms, 200 k-points, light settings) to 52 s (32 atoms, 128 k-points, light settings) on 16 vCPUs (Intel Xeon), summing to 3.3 min.", "r²SCAN relaxation, 3 runs (spin-polarised): from 14 s (8 atoms, 400 k-points, 5 steps) to 50 s (16 atoms, 200 k-points, 5 steps) on 16 vCPUs (Intel Xeon), summing to 1.7 min.", "r²SCAN single point with band energies (8 atoms, 800 k-points, bands at 172 k-points, spin-polarised): 15 s on 16 vCPUs (Intel Xeon).", "Together these used 99 vCPU-minutes."]}}